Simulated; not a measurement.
{"formula": "Cs2SrBr4", "space_group": "Cmce", "property": "electric field gradients and quadrupole couplings", "method": {"name": "r²SCAN+rVV10", "program": "dft", "known_error": "In our tests on 74 crystals, 83 quadrupole couplings of various elements lay typically 10% from the measured ones, and within 25% four times in five, though small ones can be far off."}, "notes": ["The gradients are for atoms at rest. Vzz is the tensor's principal value of largest size. A coupling is the size of eQVzz/h, for the isotope's tabulated quadrupole moment Q (Stone, IAEA, INDC(NDS)-0833, 2021). A site's number counts its element's sites in the structure's order.", "The remaining notes are on the crystal's structure and ground state.", "The gap of a halide in r²SCAN+rVV10 is typically 25 to 35% too narrow, by our tests."], "caution": "The crystal's structure or ground state is in some doubt; see the notes after the results.", "values": {"sites": {"Cs": {"Vzz_1e21_V_per_m2": 2.09, "asymmetry": 0.75, "isotope": "133Cs", "quadrupole_coupling_size_MHz": 0.173, "highest_NQR_line_MHz": 0.035}, "Sr": {"Vzz_1e21_V_per_m2": 2.42, "asymmetry": 0.49, "isotope": "87Sr", "quadrupole_coupling_size_MHz": 17.8, "highest_NQR_line_MHz": 2.92}, "Br1": {"Vzz_1e21_V_per_m2": 4.98, "asymmetry": 0.39, "Vzz_axis": "at 24° to its shortest bond (to Sr)", "isotope": "79Br", "quadrupole_coupling_size_MHz": 37.1, "highest_NQR_line_MHz": 19.0}, "Br2": {"Vzz_1e21_V_per_m2": -2.56, "asymmetry": 0.79, "Vzz_axis": "at 88° to its shortest bond (to Sr)", "isotope": "79Br", "quadrupole_coupling_size_MHz": 19.1, "highest_NQR_line_MHz": 10.5}}}, "structure": {"cell": {"a": 8.008, "b": 17.73, "c": 8.661}, "sites": [["Cs", "8f", 0, 0.1396, 0.4715], ["Sr", "4a", 0, 0, 0], ["Br", "8e", 0.25, 0.4799, 0.25], ["Br", "8f", 0, 0.1665, 0.0578]], "relaxed_in": "r²SCAN+rVV10", "starting_structure": "a calculated one from the Alexandria database"}, "ground_state": {"method": "r²SCAN+rVV10", "program": "dft", "energy_above_hull_meV_per_atom": 39, "magnetic_order": "none"}, "notes_on_the_results": {"notes": ["By Löwdin's projections, Br1's p orbital along the axis of Vzz holds 1.78 electrons, and the two across it 1.82 each on average; Br2's p orbital along the axis of Vzz holds 1.84 electrons, and the two across it 1.82 each on average. These counts move charge from anions to cations, so they compare only between sites with like neighbours, and to about 0.03 electron. In our tests an imbalance of under 0.2 electron followed the gradient poorly.", "The remaining notes are on the crystal's structure and ground state.", "The crystal's relaxation began in space group Pbca with 28 atoms in the primitive cell, and ended within 0.03 Å of the higher symmetry of space group Cmce.", "Another structure of this formula, one from Alexandria in space group Pbam, lies 10 meV per atom below the crystal."]}, "run_times": {"this_property": ["r²SCAN+rVV10 single point with electric field gradients (14 atoms, 90 k-points): 16 s on 16 vCPUs (Intel Xeon).", "r²SCAN+rVV10 single point (14 atoms, 90 k-points): 12 s on 16 vCPUs (Intel Xeon).", "Together these used 7.5 vCPU-minutes."]}}